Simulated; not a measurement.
{"formula": "Rb3SrCd2Cl9", "space_group": "P-3m1", "property": "effective masses", "method": {"name": "r²SCAN+rVV10 without spin–orbit coupling or phonons, as the bare bands' conductivity masses, averaged over each edge's carriers at 300 K", "program": "The DFT code and BoltzTraP2 26.3.1", "known_error": "In our tests against HSE06 with spin–orbit coupling, r²SCAN's mean masses were 8% off for the electrons of 12 semiconductors and 13% off for the holes of nine, which were mostly too light."}, "notes": ["A carrier's mass is the harmonic mean over directions.", "The distance to the next band is the least at one k-point, among the states within 0.1 eV of the edge.", "The remaining notes are on the crystal's structure and ground state.", "The gap of a halide in r²SCAN+rVV10 is typically 25 to 35% too narrow, by our tests."], "values": {"electron_mass_mₑ": 0.4, "electron_masses_by_direction_mₑ": {"in the ab plane": 0.35, "along c": 0.54}, "electron_density_of_states_mass_mₑ": 0.39, "effective_density_of_conduction_states_at_300_K_per_cm3": 6.2e+18, "conduction_bottom_at": "Γ", "distance_to_the_next_conduction_band_eV": 1.85, "hole_mass_mₑ": 1.2, "hole_masses_by_direction_mₑ": {"in the ab plane": 1.1, "along c": 1.7}, "hole_density_of_states_mass_mₑ": 5.8, "effective_density_of_valence_states_at_300_K_per_cm3": 3.5e+20, "valence_top_at": "L", "distance_to_the_next_valence_band_eV": 0.0}, "structure": {"cell": {"a": 7.463, "c": 9.357}, "sites": [["Rb", "1a", 0, 0, 0], ["Rb", "2d", "1/3", "2/3", 0.3035], ["Sr", "1b", 0, 0, 0.5], ["Cd", "2d", "1/3", "2/3", 0.8409], ["Cl", "3e", 0.5, 0, 0], ["Cl", "6i", 0.1706, 0.8294, 0.6827]], "relaxed_in": "r²SCAN+rVV10", "starting_structure": "a calculated one from the Alexandria database"}, "ground_state": {"method": "r²SCAN+rVV10", "program": "dft", "energy_above_hull_meV_per_atom": 50, "magnetic_order": "none"}, "run_times": {"this_property": ["r²SCAN+rVV10 single point with band energies, 6 runs (15 atoms, 18 k-points): from 5 s (bands at 24 k-points) to 39 s (bands at 139 k-points) on 16 vCPUs, summing to 2.3 min.", "r²SCAN+rVV10 single point with band energies (15 atoms, 18 k-points, bands at 1 k-point): 13 s on 4 vCPUs (Intel Xeon).", "BoltzTraP2, band interpolation and Boltzmann transport (15 atoms, 11 bands, 495 irreducible k-points): 15 s on 4 vCPUs (AMD EPYC).", "Together these used 39 vCPU-minutes."]}}